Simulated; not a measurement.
{"formula": "Ga2AlN3", "space_group": "Imm2", "property": "surface energy and band edges", "of": {"face": "(0 1 0)", "termination": "GaN, with AlN at 1.55 Å beneath it as cut"}, "method": {"name": "r²SCAN on a slab, with HSE06 for the band edges that are marked so", "program": "dft", "known_error": "In our tests on ten faces, ionisation energies were on average 0.4 eV off in HSE06 and 0.8 in r²SCAN, and up to 1.1 and 1.7 too low (MgO), and seven faces' affinities 0.3 and 0.4 eV off on average, and up to 0.9 and 1.2; the surface energy is untested."}, "notes": ["The band edges are the crystal's own, and leave out the face's states in the gap.", "The cut breaks 14.3 Ga–N (1.95 Å) bonds per nm², for the two new faces together.", "The slab is bare and stoichiometric. A learned potential (PET-OMat) chose its cut and starting positions, from which r²SCAN relaxed it, with its middle held. A reconstruction may have been missed.", "The remaining notes are on the crystal's structure and ground state.", "The gap in r²SCAN is typically 20 to 30% too narrow, by our tests."], "structure": {"cell": {"a": 3.151, "b": 9.453, "c": 4.451}, "sites": [["Ga", "4d", 0, 0.3341, 0], ["Al", "2a", 0, 0, 0.0011], ["N", "2b", 0, 0.5, 0.7377], ["N", "4d", 0, 0.1627, 0.7565]], "relaxed_in": "r²SCAN", "starting_structure": "a calculated one from the Alexandria database", "slab": {"atoms": 30, "thickness_A": 23.6, "surface_cell": {"a": 3.15, "b": 4.45, "gamma": 90.0}}}, "values": {"surface_energy_J_per_m2": 2.04, "ionisation_energy_eV": 6.23, "electron_affinity_eV": 3.28, "ionisation_energy_hse06_eV": 6.67, "electron_affinity_hse06_eV": 2.9, "gap_at_face_eV": 2.61, "filled_surface_states_above_valence_top_eV": 0.19, "empty_surface_states_below_conduction_bottom_eV": 0.16, "tensile_surface_stress_averaged_over_directions_N_per_m": -0.7, "outer_atoms_move_out_from_slab_middle_A": {"N": 0.0, "Ga": -0.21}}, "ground_state": {"method": "r²SCAN", "program": "dft", "energy_above_hull_meV_per_atom": 13, "magnetic_order": "none"}, "run_times": {"this_property": ["The learned potential PET-OMat, first guess at the structure, which DFT may not use (6 atoms): 18 s on 4 vCPUs (Intel Xeon).", "The learned potential PET-OMat, screening and relaxations of candidate slabs, 4 runs (at most 128 atoms): from 28 s (1 face) to 5.0 min (14 faces) on 16 vCPUs, summing to 7.2 min.", "r²SCAN relaxation in a fixed cell, 2 runs (cell with vacuum, 5 steps): 17 s (18 atoms, 24 k-points) and 1.9 min (42 atoms, 8 k-points) on 4 vCPUs (Intel Xeon).", "r²SCAN single point, 5 runs: from 5 s (6 atoms, 192 k-points) to 1.7 min (42 atoms, 15 k-points, cell with vacuum) on 4 vCPUs (Intel Xeon), summing to 2.6 min.", "r²SCAN relaxation in a fixed cell, 4 runs (cell with vacuum): from 13 s (30 atoms, 24 k-points, 4 steps) to 27 s (66 atoms, 9 k-points, 4 steps) on 16 vCPUs (AMD EPYC), summing to 72 s.", "r²SCAN single point, 5 runs: from 10 s (18 atoms, 12 k-points, cell with vacuum) to 30 s (30 atoms, 35 k-points, cell with vacuum) on 4 vCPUs (AMD EPYC), summing to 1.7 min.", "r²SCAN single point, 7 runs: from 16 s (42 atoms, 12 k-points, cell with vacuum) to 2.1 min (72 atoms, 90 k-points, cell with vacuum) on 16 vCPUs (AMD EPYC), summing to 4.7 min.", "r²SCAN single point with band energies, 3 runs (cell with vacuum): from 27 s (30 atoms, 35 k-points, bands at 44 k-points) to 65 s (66 atoms, 12 k-points, bands at 29 k-points) on 16 vCPUs (AMD EPYC), summing to 2.4 min.", "r²SCAN single point with band energies (6 atoms, 135 k-points, bands at 1 k-point): 5 s on 4 vCPUs (AMD EPYC).", "HSE06 single point (6 atoms, 135 k-points): 6 s on 16 vCPUs (AMD EPYC 9R45).", "HSE06 single point, 3 runs (cell with vacuum): from 17 s (18 atoms, 12 k-points) to 58 s (42 atoms, 6 k-points) on 16 vCPUs (AMD EPYC), summing to 2.1 min.", "Together these used 5.2 vCPU-hours.", "These runs were for 4 cuts of its faces together."]}}